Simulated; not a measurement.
{"formula": "C16H9MnO6", "space_group": "P-1", "property": "electric field gradients and quadrupole couplings", "method": {"name": "r²SCAN+rVV10", "program": "dft", "known_error": "In our tests on 74 crystals, 83 quadrupole couplings of various elements lay typically 10% from the measured ones, and within 25% four times in five, though small ones can be far off."}, "notes": ["The gradients are for atoms at rest. Vzz is the tensor's principal value of largest size. A coupling is the size of eQVzz/h, for the isotope's tabulated quadrupole moment Q (Stone, IAEA, INDC(NDS)-0833, 2021). A site's number counts its element's sites in the structure's order.", "Our tests had no ²H. Where water or a CH₃, NH₃ or NH₄ group turns, a measured coupling is an average, and can be far smaller.", "The remaining notes are on the crystal's structure and ground state.", "In a crystal of molecules, the gap in r²SCAN+rVV10 was typically 35 to 45% narrower than by G₀W₀ in our tests."], "caution": "Some of these results are doubtful; see the notes after them.", "structure": {"cell": {"a": 6.282, "b": 6.741, "c": 17.87, "alpha": 88.43, "beta": 97.85, "gamma": 115.27}, "sites": [["Mn", "2i", 0.03, 0.3174, 0.1393], ["H", "2i", 0.0054, 0.8261, 0.3318], ["H", "2i", 0.0976, 0.3956, 0.4877], ["H", "2i", 0.1706, 0.1584, 0.8554], ["H", "2i", 0.1993, 0.1387, 0.5783], ["H", "2i", 0.326, 0.9427, 0.7682], ["H", "2i", 0.3039, 0.0639, 0.1546], ["H", "2i", 0.3201, 0.1638, 0.3995], ["H", "2i", 0.4455, 0.4128, 0.2467], ["H", "2i", 0.4905, 0.5253, 0.3581], ["C", "2i", 0.0218, 0.4587, 0.3008], ["C", "2i", 0.02, 0.251, 0.0432], ["C", "2i", 0.0619, 1.0116, 0.8211], ["C", "2i", 0.0561, 0.292, 0.2586], ["C", "2i", 0.1442, 0.8987, 0.7759], ["C", "2i", 0.1809, 0.8369, 0.3514], ["C", "2i", 0.1904, 0.1069, 0.1843], ["C", "2i", 0.2133, 0.6129, 0.8826], ["C", "2i", 0.2267, 0.6558, 0.3381], ["C", "2i", 0.233, 0.7596, 0.5499], ["C", "2i", 0.2448, 0.5874, 0.1279], ["C", "2i", 0.2639, 0.2927, 0.2329], ["C", "2i", 0.3558, 0.0247, 0.3883], ["C", "2i", 0.3719, 0.1452, 0.5997], ["C", "2i", 0.4181, 0.9645, 0.588], ["C", "2i", 0.4515, 0.6653, 0.3637], ["O", "2i", 0.017, 0.7489, 0.5396], ["O", "2i", 0.0171, 0.2135, 0.9805], ["O", "2i", 0.1816, 0.5643, 0.6959], ["O", "2i", 0.2817, 0.6121, 0.53], ["O", "2i", 0.3718, 0.568, 0.8952], ["O", "2i", 0.3905, 0.7616, 0.122]], "relaxed_in": "r²SCAN+rVV10", "starting_structure": "a measured one from the Crystallography Open Database"}, "values": {"sites": {"Mn": {"Vzz_1e21_V_per_m2": 6.57, "asymmetry": 0.23, "Vzz_axis": "at 54° to its shortest bond (to C)", "isotope": "55Mn", "quadrupole_coupling_size_MHz": 52.4, "highest_NQR_line_MHz": 15.6}, "H1": {"Vzz_1e21_V_per_m2": 2.87, "asymmetry": 0.05, "isotope": "2H", "quadrupole_coupling_size_MHz": 0.198, "highest_NQR_line_MHz": 0.151}, "H2": {"Vzz_1e21_V_per_m2": 2.14, "asymmetry": 0.17, "isotope": "2H", "quadrupole_coupling_size_MHz": 0.148, "highest_NQR_line_MHz": 0.117}, "H3": {"Vzz_1e21_V_per_m2": 2.92, "asymmetry": 0.04, "isotope": "2H", "quadrupole_coupling_size_MHz": 0.202, "highest_NQR_line_MHz": 0.153}, "H4": {"Vzz_1e21_V_per_m2": 2.86, "asymmetry": 0.04, "isotope": "2H", "quadrupole_coupling_size_MHz": 0.197, "highest_NQR_line_MHz": 0.15}, "H5": {"Vzz_1e21_V_per_m2": 2.95, "asymmetry": 0.02, "isotope": "2H", "quadrupole_coupling_size_MHz": 0.204, "highest_NQR_line_MHz": 0.154}, "H6": {"Vzz_1e21_V_per_m2": 2.93, "asymmetry": 0.05, "isotope": "2H", "quadrupole_coupling_size_MHz": 0.203, "highest_NQR_line_MHz": 0.154}, "H7": {"Vzz_1e21_V_per_m2": 2.86, "asymmetry": 0.04, "isotope": "2H", "quadrupole_coupling_size_MHz": 0.198, "highest_NQR_line_MHz": 0.15}, "H8": {"Vzz_1e21_V_per_m2": 2.87, "asymmetry": 0.05, "isotope": "2H", "quadrupole_coupling_size_MHz": 0.199, "highest_NQR_line_MHz": 0.151}, "H9": {"Vzz_1e21_V_per_m2": 2.85, "asymmetry": 0.05, "isotope": "2H", "quadrupole_coupling_size_MHz": 0.197, "highest_NQR_line_MHz": 0.15}, "C1": {"Vzz_1e21_V_per_m2": 4.44, "asymmetry": 0.13}, "C2": {"Vzz_1e21_V_per_m2": -6.4, "asymmetry": 0.09}, "C3": {"Vzz_1e21_V_per_m2": 2.98, "asymmetry": 0.3}, "C4": {"Vzz_1e21_V_per_m2": 1.67, "asymmetry": 0.05}, "C5": {"Vzz_1e21_V_per_m2": 3.04, "asymmetry": 0.31}, "C6": {"Vzz_1e21_V_per_m2": 3.37, "asymmetry": 0.13}, "C7": {"Vzz_1e21_V_per_m2": 2.76, "asymmetry": 0.31}, "C8": {"Vzz_1e21_V_per_m2": -6.44, "asymmetry": 0.08}, "C9": {"Vzz_1e21_V_per_m2": 2.68, "asymmetry": 0.41}, "C10": {"Vzz_1e21_V_per_m2": 3.72, "asymmetry": 0.82}, "C11": {"Vzz_1e21_V_per_m2": -6.39, "asymmetry": 0.09}, "C12": {"Vzz_1e21_V_per_m2": 2.99, "asymmetry": 0.43}, "C13": {"Vzz_1e21_V_per_m2": 3.37, "asymmetry": 0.12}, "C14": {"Vzz_1e21_V_per_m2": 3.34, "asymmetry": 0.1}, "C15": {"Vzz_1e21_V_per_m2": 2.46, "asymmetry": 0.64}, "C16": {"Vzz_1e21_V_per_m2": 3.31, "asymmetry": 0.12}, "O1": {"Vzz_1e21_V_per_m2": 12.3, "asymmetry": 0.15, "isotope": "17O", "quadrupole_coupling_size_MHz": 7.6, "highest_NQR_line_MHz": 2.27}, "O2": {"Vzz_1e21_V_per_m2": 0.97, "asymmetry": 0.64, "isotope": "17O", "quadrupole_coupling_size_MHz": 0.602, "highest_NQR_line_MHz": 0.169}, "O3": {"Vzz_1e21_V_per_m2": -17.5, "asymmetry": 0.13, "isotope": "17O", "quadrupole_coupling_size_MHz": 10.8, "highest_NQR_line_MHz": 3.24}, "O4": {"Vzz_1e21_V_per_m2": -13.0, "asymmetry": 0.37, "isotope": "17O", "quadrupole_coupling_size_MHz": 8.04, "highest_NQR_line_MHz": 2.35}, "O5": {"Vzz_1e21_V_per_m2": 0.87, "asymmetry": 0.25, "isotope": "17O", "quadrupole_coupling_size_MHz": 0.539, "highest_NQR_line_MHz": 0.16}, "O6": {"Vzz_1e21_V_per_m2": 0.8, "asymmetry": 0.63, "isotope": "17O", "quadrupole_coupling_size_MHz": 0.496, "highest_NQR_line_MHz": 0.14}}}, "ground_state": {"method": "r²SCAN+rVV10", "program": "dft", "energy_above_hull_meV_per_atom": 278, "magnetic_order": "none"}, "notes_on_the_results": {"notes": ["By Löwdin's projections, Mn's d orbitals hold 5.97 electrons, and dxy + dx²−y² − (dxz + dyz)/2 − dz² is +0.29, with z along the axis of Vzz. These counts move charge from anions to cations, so they compare only between sites with like neighbours, and to about 0.03 electron. A positive imbalance makes Vzz more positive, but uneven p orbitals, which aren't counted, often outweigh it.", "Where the asymmetry is near 1, Vzz's sign and axis say little.", "The remaining notes are on the crystal's structure and ground state.", "Its volume ends 8% smaller than in the measured structure from which it began. The calculation leaves out thermal and zero-point expansion."]}, "run_times": {"this_property": ["r²SCAN+rVV10 single point with electric field gradients (64 atoms, 60 k-points): 48 s on 16 vCPUs (Intel Xeon).", "r²SCAN+rVV10 single point (64 atoms, 60 k-points): 54 s on 16 vCPUs (AMD EPYC).", "Together these used 27 vCPU-minutes."]}}